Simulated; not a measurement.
{"formula": "Sn5BiSb4", "space_group": "I4/mmm", "property": "Bader charges", "method": {"name": "r²SCAN+rVV10, with Bader's analysis of the density", "program": "our DFT code", "known_error": "In our tests on over 100 crystals, our DFT code's and VASP's mean charges of an element differed by 0.01 e in the median, and by about 0.3 e at most, in perchlorates, where our DFT code's match a calculation with all the electrons."}, "notes": ["Sites are numbered by element in the order of the structure's list, and are given only where an element's atoms differ by 0.05 e or more.", "A Bader charge is not an oxidation state: in a salt it's usually smaller, and in an alloy it also counts how the atoms share the space.", "Our own script averages the atoms' charges, and gives any maximum of the density on a bond between two like atoms of a non-metal or metalloid to those atoms.", "Electrons between the atoms, as in an electride, count as an atom's unless the density has a maximum there.", "The values leave out spin–orbit coupling."], "values": {"mean_charges_e": {"Sn": 0.33, "Bi": -0.18, "Sb": -0.37}, "charges_of_unlike_sites_e": {"Sn1": 0.26, "Sn2": 0.36, "Sn3": 0.34}, "mean_basin_volumes_Å3": {"Sn": 26.0, "Bi": 32.1, "Sb": 31.8}}, "structure": {"cell": {"a": 4.35, "c": 30.586}, "sites": [["Sn", "2a", 0, 0, 0], ["Sn", "4e", 0, 0, 0.1996], ["Sn", "4e", 0, 0, 0.3977], ["Bi", "2b", 0, 0, 0.5], ["Sb", "4e", 0, 0, 0.1003], ["Sb", "4e", 0, 0, 0.2993]], "relaxed_in": "r²SCAN+rVV10", "starting_structure": "a calculated one from the Alexandria database"}, "ground_state": {"method": "r²SCAN+rVV10", "program": "our DFT code", "energy_above_hull_meV_per_atom": 23, "magnetic_order": "none"}, "run_times": {"this_property": ["Our DFT code, r²SCAN+rVV10 single point with Bader charges (10 atoms, 324 k-points): 33 s on 4 vCPUs (AMD EPYC)."]}}